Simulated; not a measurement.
{"formula": "Ca3Ag6Sn5", "space_group": "Immm", "property": "orbital make-up of the electronic states", "method": {"name": "r²SCAN, with Löwdin's projections of the states", "program": "our DFT code", "known_error": "In our tests on 61 crystals, our DFT code and VASP agreed within 0.05 eV on a centre and 1 point on a share nine times in ten, but another choice of orbitals often changes a share by 10 to 60% of itself, and typically moves a centre by 0.1 eV, or by 0.3 for an early metal's d and 0.7 for a metal's p."}, "notes": ["Our DFT code projects the states on free atoms' orbitals, made orthogonal by Löwdin's method, and our own script averages over energy, so counts and shares are approximate.", "A shell's centre is the mean energy of the middle 80% of its filled states, over all its element's atoms, and its marks are the means around their 10% and 90% points. Its count includes its share of the bonds, so a formally empty shell has one too.", "Energies are from the Fermi level, and states are counted down to −12 eV, or −17 for Sn 5s and Sn 5p. A shell may have gaps between its marks, so its centre is a mean and needn't be a level. Weight in a distant band can pull a mark far out, and the centre too.", "Densities of states are of both spins, and are converged to about 5%, except beside narrow peaks and in dips. Those at the Fermi level are averaged over about 0.1 eV, so beside a steep edge they take in its tail.", "The rest of the states lies in shells that aren't named, such as most elements' outer s, or in no orbital, as between the atoms. Most metals' empty p shells aren't projected on, so their neighbours' counts and shares take in part of that weight.", "The empty d shell of Ca is projected on for the shares, and not for the counts.", "The d shell of Ca is wide enough to take in part of the neighbours' states, so its weight at the Fermi level can be too high.", "These states are calculated without spin–orbit coupling, which would split Sn 5p.", "The remaining notes are on the crystal's structure and ground state.", "r²SCAN puts grey tin, the reference for Sn, about 0.1 eV per atom too far below white tin, the metal (against the real difference in Mehl et al., arXiv:2010.07168). So a metal's formation energy can be about 0.1 eV too high for each Sn atom, as our fit to measured intermetallics also finds, with a wide scatter. That changes its energy above the hull only where elemental Sn is a competing phase."], "values": {"filled_shells": {"Ag 4d": {"electrons_per_atom": 9.8, "centre_eV": -5.1, "lower_mark_eV": -5.9, "upper_mark_eV": -4.1}, "Sn 5s": {"electrons_per_atom": 1.6, "centre_eV": -7.46, "lower_mark_eV": -9.2, "upper_mark_eV": -2.3}, "Sn 5p": {"electrons_per_atom": 3.4, "centre_eV": -2.55, "lower_mark_eV": -5.9, "upper_mark_eV": -0.5}}, "states_at_the_fermi_level_per_eV_per_atom": 0.39, "mean_states_per_eV_per_atom_in_ranges_from_the_fermi_level": {"−1.5 to 0 eV": 0.44, "−0.3 to 0 eV": 0.38, "0 to 0.3 eV": 0.35, "0 to 1.5 eV": 0.26}, "shares_at_the_fermi_level_percent": {"Sn 5p": 56, "Ca 3d": 20, "Ag 4d": 8, "Sn 5s": 4, "the rest": 12}, "states_at_the_fermi_level_per_eV_per_atom_of_its_element": {"Ca 3d": 0.37, "Ag 4d": 0.069, "Sn 5s": 0.042, "Sn 5p": 0.61}}, "structure": {"cell": {"a": 4.663, "b": 10.197, "c": 13.647}, "sites": [["Ca", "2a", 0, 0, 0], ["Ca", "4i", 0, 0, 0.3043], ["Ag", "4h", 0, 0.1875, 0.5], ["Ag", "8l", 0, 0.2817, 0.131], ["Sn", "2d", 0.5, 0, 0.5], ["Sn", "8l", 0, 0.3584, 0.335]], "relaxed_in": "r²SCAN", "starting_structure": "a calculated one from the Alexandria database"}, "ground_state": {"method": "r²SCAN", "program": "our DFT code", "energy_above_hull_meV_per_atom": 11, "magnetic_order": "none"}, "notes_on_the_results": {"notes": ["Within 1.5 eV of the Fermi level the density of states, per eV and atom and averaged over about 0.1 eV, is highest (0.50) at −0.55 eV. Within 1.5 eV of the Fermi level it is lowest (0.19) at +0.75 eV."]}, "run_times": {"this_property": ["Our DFT code, r²SCAN single point with density of states, 2 runs (14 atoms, 9×9×9 k-mesh, 16×16×16 k-mesh for the density of states): 2.5 to 2.8 min each on 16 vCPUs (AMD EPYC).", "Of these, the runs added for the analysis of the shells (methods run: r²SCAN) used 41 vCPU-minutes.", "Of these, the runs added for the analysis of the Fermi level (methods run: r²SCAN) used 44 vCPU-minutes.", "A calculation may also rest on runs that weren't added for it."]}}